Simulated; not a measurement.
{"formula": "NbIr", "space_group": "P4/mmm", "property": "surface energy and work function", "of": {"face": "(1 0 0)", "terminations": ["Nb, with Ir at 1.43 Å beneath it as cut", "Ir, with Nb at 1.43 Å beneath it as cut"]}, "method": {"name": "r²SCAN on a slab", "program": "dft", "known_error": "In our r²SCAN tests, work functions were 0.2 eV too low on average and up to 0.7 (37 faces of 16 crystals), and five elements' mean surface energies within 21% of measurement; compounds' are untested."}, "notes": ["The surface stress is rough: in our test on one face of a metal, it went from 0.8 to 1.9 N/m with the mesh and the thickness.", "The cut breaks 36.1 Nb–Ir (2.80 Å), 9.0 Ir–Ir (2.86 Å) and 9.0 Nb–Nb (2.86 Å) bonds per nm², for the two new faces together.", "The slab's two sides differ, so its energy and stress are their means, and any pair of numbers is in the order of the terminations.", "The slab is bare and stoichiometric. A learned potential (PET-OMat) chose its cut and starting positions, from which r²SCAN relaxed it, with its middle held. A reconstruction may have been missed, and no other thickness was tried.", "The values leave out spin–orbit coupling."], "values": {"mean_surface_energy_J_per_m2": 2.85, "work_function_eV": [3.67, 4.46], "mean_tensile_surface_stress_averaged_over_directions_N_per_m": 1.4, "outer_atoms_move_out_from_slab_middle_A": [{"Nb": -0.21}, {"Ir": -0.17}]}, "structure": {"cell": {"a": 2.861, "c": 3.869}, "sites": [["Nb", "1a", 0, 0, 0], ["Ir", "1d", 0.5, 0.5, 0.5]], "relaxed_in": "r²SCAN", "starting_structure": "a measured one from the Crystallography Open Database", "slab": {"atoms": 10, "thickness_A": 14.3, "surface_cell": {"a": 2.86, "b": 3.87, "gamma": 90.0}}}, "ground_state": {"method": "r²SCAN", "program": "dft", "energy_above_hull_meV_per_atom": 0, "magnetic_order": "none"}, "notes_on_the_results": {"notes": ["Another cut of this face gives 2.8 J/m²."]}, "run_times": {"this_property": ["The learned potential PET-OMat, first guess at the structure, which DFT may not use (2 atoms): 12 s on 4 vCPUs (Intel Xeon).", "The learned potential PET-OMat, screening and relaxations of candidate slabs, 3 runs (at most 112 atoms): from 19 s (1 face) to 65 s (12 faces) on 16 vCPUs (AMD EPYC), summing to 1.7 min.", "r²SCAN relaxation in a fixed cell, 4 runs (cell with vacuum): from 25 s (10 atoms, 130 k-points, 3 steps) to 83 s (20 atoms, 65 k-points, 5 steps) on 16 vCPUs (AMD EPYC), summing to 4.0 min.", "r²SCAN relaxation in a fixed cell (8 atoms, 169 k-points, cell with vacuum, 3 steps): 57 s on 4 vCPUs (AMD EPYC).", "r²SCAN single point, 3 runs (cell with vacuum): from 17 s (14 atoms, 228 k-points) to 31 s (16 atoms, 190 k-points) on 16 vCPUs (AMD EPYC), summing to 72 s.", "r²SCAN single point, 7 runs: from 6 s (2 atoms, 6,137 k-points) to 55 s (10 atoms, 266 k-points, cell with vacuum) on 4 vCPUs, summing to 2.8 min.", "Together these used 2.1 vCPU-hours.", "These runs were for 5 cuts of its faces together."]}}